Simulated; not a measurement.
{"formula": "MnFe2O4", "space_group": "Fd-3m", "property": "quasiparticle band gap", "method": {"name": "G₀W₀ from r²SCAN, without phonons or spin–orbit coupling, but for the values that name the coupling", "program": "VASP 6.6.1", "known_error": "In our tests on 16 magnetic insulators of 3d metals, G₀W₀ from r²SCAN missed the measured gap, mostly an optical one, by 0.35 eV on average and by 1.1 at worst, and was usually too narrow, but in one more, which r²SCAN leaves nearly without a gap, it was 2.3 eV too narrow."}, "notes": ["VASP gives the quasiparticle levels, in the ground state's magnetic order, and our own scripts extrapolate them in k-points and basis and interpolate them between k-points.", "The remaining notes are on the crystal's structure and ground state.", "r²SCAN+U can choose the wrong magnetic order, or give one to a crystal that really has none."], "caution": "Some of these results are doubtful; see the notes after them.", "structure": {"origin_choice": 2, "cell": {"a": 8.533}, "sites": [["Mn", "8a", 0.125, 0.125, 0.125], ["Fe", "16d", 0.5, 0.5, 0.5], ["O", "32e", 0.2613, 0.2613, 0.2613]], "relaxed_in": "r²SCAN+U (U = 1.7 eV on Mn and 2.5 eV on Fe)", "starting_structure": "a calculated one from the Materials Project"}, "values": {"band_gap_eV": 1.29, "gap_type": "direct", "valence_top_at": "Γ", "conduction_bottom_at": "Γ", "least_direct_gap_eV": 1.29, "numerical_error_eV": 0.08, "band_gap_with_spin_orbit_eV": 1.3, "band_gap_in_r²SCAN_eV": 0.18, "distance_between_the_two_spins'_valence_tops_eV": 0.57, "distance_between_the_two_spins'_conduction_bottoms_eV": 2.09, "quasiparticle_weight_at_valence_top": 0.67, "quasiparticle_weight_at_conduction_bottom": 0.63}, "measured": ["Measured on MnFe2O4 (Fd-3m): band gap 1.5 eV (nanostructure, 6 nm, diffuse reflectance).", "Measured on MnFe2O4 (Fd-3m): optical gap 1.5 eV (nanostructure, 6 nm, diffuse reflectance)."], "ground_state": {"method": "r²SCAN+U", "program": "our DFT code", "energy_above_hull_meV_per_atom": 0, "band_gap_eV": 1.03, "magnetic_order": "ferrimagnetic"}, "notes_on_the_results": {"notes": ["The d orbitals of Fe and Mn are filled as in the ground state, but neither r²SCAN nor G₀W₀ has a U.", "Both edges belong to the minority spin.", "The valence top of the minority spin lies 0.57 eV above the other spin's, and the conduction bottom of the minority spin lies 2.09 eV below the other spin's. The two bottoms lie 2.32 eV apart in r²SCAN+U and 2.89 eV apart in r²SCAN.", "By their charge within the atoms' spheres, the states at the top are 54% Mn d and 34% O p, and those at the bottom 81% Fe d. Those at the other spin's bottom are 21% O s. At the other spin's bottom, most of the charge lies between the spheres. In these runs r²SCAN's own gap is 0.18 eV. The electrons' permittivity ε∞, in the RPA on r²SCAN's orbitals, is 8.3 on the finest mesh. The quasiparticles' weights Z are 0.67 at the top and 0.63 at the bottom.", "Convergence: meshes of 4, 32 and 64 k-points, with the screening and the empty bands cut off at 100 eV, put the two edge states 1.45 eV apart. Extrapolating the mesh changes that by 0.00 eV, and extrapolating the basis by −0.15 eV. These steps are numerical, and only their sum is G₀W₀'s gap. The basis's effect was found on a coarse mesh, with cutoffs of up to 360 eV, and carried to these states by a fit on their orbitals. The gap's numerical error is about ±0.08 eV, mostly from the basis. The error of the conduction bottoms' distance is about ±0.09 eV.", "With spin–orbit coupling and the spins along c, the gap is 1.30 eV and the two spins' conduction bottoms lie 2.08 eV apart. The shifts are those of like states in self-consistent r²SCAN+U, at the edges' k-points and others near them in energy. That run has a U of 4 eV, starts from the collinear filling of the d orbitals, and tries no other.", "So narrow a gap in r²SCAN screens too strongly, and one step of GW from it is unreliable."]}, "run_times": {"this_property": ["Our DFT code, r²SCAN+U single point with band energies (14 atoms, 6×6×6 k-mesh, bands at 4 k-points, spin-polarised): 15 s on 4 vCPUs (AMD EPYC)."]}}